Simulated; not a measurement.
{"formula": "Ca2Ni2Si", "space_group": "C2/c", "property": "plasma frequency and Fermi velocity", "method": {"name": "r²SCAN", "program": "The DFT code and BoltzTraP2 26.3.1", "known_error": "In our tests on 28 metals, its plasma frequencies missed the measured ones by 13% in the median and were mostly too high, most of all in the magnets Fe and FeSn, at 1.7 and 2.6 times the measured."}, "notes": ["BoltzTraP2 interpolated the bands from 6458 irreducible k-points. The sums over the Fermi surface are at 300 K, without spin–orbit coupling. The plasma frequency is Drude's, unscreened. All electrons are taken to have one mean free path λ, which isn't calculated. Correlations that make electrons heavier are left out."], "values": {"plasma_frequency_eV": 3.38, "rms_fermi_velocity_1e5_m_per_s": 3.95, "resistivity_times_mean_free_path_1e-16_ohm_m2": 18.6, "lowest_plasma_frequency_eV": 1.67, "highest_plasma_frequency_eV": 5.35, "resistivity_times_mean_free_path_along_best_axis_1e-16_ohm_m2": 7.98, "resistivity_times_mean_free_path_along_worst_axis_1e-16_ohm_m2": 56.5}, "structure": {"cell": {"a": 9.156, "b": 5.54, "c": 7.461, "beta": 100.94}, "sites": [["Ca", "8f", 0.1538, 0.1181, 0.1535], ["Ni", "8f", 0.1177, 0.3741, 0.5038], ["Si", "4e", 0, 0.5938, 0.25]], "relaxed_in": "r²SCAN", "starting_structure": "a calculated one from the Alexandria database"}, "ground_state": {"method": "r²SCAN", "program": "dft", "energy_above_hull_meV_per_atom": 19, "magnetic_order": "none"}, "notes_on_the_results": {"notes": ["The plasma frequency is 5.35 eV at 2° from c, 1.70 along b and 1.67 at 2° from the normal to the bc plane, with a root mean square of 3.38. On their own k-mesh, these sums have 0.52 states per eV and atom at the Fermi level.", "The resistivity times λ is 7.98 × 10⁻¹⁶ Ω m² at 2° from c, 55.3 along b and 56.5 at 2° from the normal to the bc plane, with a harmonic mean of 18.6."]}, "run_times": {"this_property": ["r²SCAN single point with band energies, 14 runs (10 atoms, 288 k-points): from 9 s (bands at 320 k-points) to 38 s (bands at 1,129 k-points) on 16 vCPUs (AMD EPYC), summing to 5.4 min.", "BoltzTraP2, band interpolation and Boltzmann transport, 4 runs (10 atoms, 4 bands): from 3 s (115 irreducible k-points) to 26 s (2,257 irreducible k-points) on 4 vCPUs (AMD EPYC), summing to 36 s.", "BoltzTraP2, band interpolation and Boltzmann transport (10 atoms, 4 bands, 6,458 irreducible k-points): 1.7 min on 32 vCPUs (AMD EPYC).", "Together these used 2.4 vCPU-hours."]}}